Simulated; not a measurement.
{"formula": "Cs2Pu3Se6", "space_group": "C2/m", "property": "Bader charges", "method": {"name": "r²SCAN+rVV10, with Bader's analysis of the density", "program": "our DFT code", "known_error": "In our tests on over 100 crystals, our DFT code's and VASP's mean charges of an element differed by 0.01 e in the median, and by about 0.3 e at most, in perchlorates, where our DFT code's match a calculation with all the electrons."}, "notes": ["A Bader charge is not an oxidation state: in a salt it's usually smaller, and in an alloy it also counts how the atoms share the space.", "Our own script averages the atoms' charges, and gives any maximum of the density on a bond between two like atoms of a non-metal or metalloid to those atoms.", "Electrons between the atoms, as in an electride, count as an atom's unless the density has a maximum there.", "The values leave out spin–orbit coupling.", "The remaining notes are on the crystal's structure and ground state.", "A partly filled 5f shell has several states in r²SCAN, and a calculation can end in one that is up to 0.1 eV per atom above the lowest, with another gap and another ranking of the magnetic orders.", "r²SCAN puts the filled 5f levels of plutonium too high and the empty ones too low, which can close a gap.", "r²SCAN+rVV10 can give a metal moments that are too large, or that the real one lacks, and can choose the wrong order."], "caution": "The crystal's structure or ground state is in some doubt; see the notes after the results.", "structure": {"cell": {"a": 7.396, "b": 12.619, "c": 8.757, "beta": 105.75}, "sites": [["Cs", "4g", 0, 0.1684, 0], ["Pu", "2c", 0, 0, 0.5], ["Pu", "4h", 0, 0.3343, 0.5], ["Se", "4i", 0.2683, 0, 0.3146], ["Se", "8j", 0.2266, 0.1675, 0.682]], "relaxed_in": "r²SCAN+rVV10", "starting_structure": "a calculated one from the Alexandria database"}, "values": {"mean_charges_e": {"Cs": 0.8, "Pu": 1.79, "Se": -1.16}, "mean_basin_volumes_Å3": {"Cs": 39.1, "Pu": 21.1, "Se": 38.2}}, "ground_state": {"method": "r²SCAN+rVV10", "program": "our DFT code", "energy_above_hull_meV_per_atom": 14, "magnetic_order": "antiferromagnetic"}, "notes_on_the_results": {"notes": ["The basins leave out 6% of the cell, where the density is under 0.001 electrons per bohr³.", "The remaining notes are on the crystal's structure and ground state.", "The ground state's moments on plutonium are the spins alone, without the orbital moments that spin–orbit coupling brings. The real moments on plutonium, and their order, may be quite different, or they may vanish.", "In its magnetic order, a distortion strains the crystal by up to 0.6%, which is averaged out in the structure that is given.", "Spin–orbit coupling takes the ground state's density of states at the Fermi level from 0.69 to 0.96 per eV per atom. So large a change may come from a sharp peak, and is then unreliable."]}, "run_times": {"this_property": ["Our DFT code, r²SCAN+rVV10 single point with Bader charges (22 atoms, 120 k-points, spin-polarised): 9.8 min on 16 vCPUs (Intel Xeon)."]}}